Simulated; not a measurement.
{"series": "the passivants of one O vacancy (at O161, a vacancy of O) in a stack of SiO₂ on strained Si₀.₇₅Ge₀.₂₅(110), by the passivant", "what_changes": "the passivant", "about": "These values are gathered from the members' own records, and the series may have further members that aren't given here. A pair of members is compared in the methods that have both. The methods disagree on it if two put it in opposite orders, each by more than any stated margin, and it's otherwise too close to tell if one is within that margin. Signs are counted likewise. A percentage is null where the mean size is within the margin. Agreement between methods doesn't show that they're right.", "quantities": [{"quantity": "the binding energy against the free atoms or radicals, in eV, with the Fermi level at mid-gap in Si₀.₇₅Ge₀.₂₅", "methods_and_checks": ["Plane-wave PAW DFT, with waves that fade out about a cutoff of 510 eV and end at 561, the one k-point (¼, ¼, ¼) and 0.01 eV of Gaussian smearing. The meta-GGA r²SCAN and the screened hybrid HSE06 each relaxed all the atoms, at a fixed lattice. The learned potential PET-MAD proposed the forms. Each defect is in its lowest held charge, and a group such as OH is whole unless a note says otherwise. A layer's band edges are calculated apart, in the same functional on a k-mesh, and lined up by the potential at its inner atoms. They are the bulk material's, and lack a thin layer's confinement, though a monolayer's are those of the lone sheet. A crystal's have r²SCAN's shift from spin–orbit coupling, which nothing else has, and a glass's lie in the tails of its bands. Against 10 measured activation energies of H₂'s reaction with dangling bonds and of the H's loss, with zero-point terms, HSE06 was 0.35 eV off on average (16% of their size). That missed our marks, but beat predicting no change between like cases. The others' mean misses were: HISS 0.36 eV (17%), r²SCAN 0.39 eV (18%). At the Si and Ge of a channel, its barriers counted from H₂ in the gas were on average 0.33 eV too low (21%), and its energies to free an H atom 0.48 eV too high (18%). Some of the measured barriers count from H₂ dissolved in the oxide, which could move that first error by 0.1 eV (6%) either way. Those are all in Si, SiGe, SiC or SiO₂, and no other material's, passivant's or step's energy was checked. r²SCAN's anharmonic X–H stretches were on average 2.6% from 12 measured ones, some of them on free surfaces. That failed our check, as it did no better between like cases than predicting no change. Against 10 measured levels of dangling bonds at Si and SiC under SiO₂, HSE06 was 0.58 eV off on average (28% of the gap). That failed our check, as it did no better between like cases than predicting no change. On Si its +1/0 levels were on average 0.31 eV too low (28%), and its 0/−1 levels 0.13 eV too high (12%). On SiC those of a C adatom over a second-layer C, which may not be the measured centre, were 2.01 eV too high (62%). Against 46 measured levels of main-group defects in bulk crystals, placed in the middle of such stacks' channels, HSE06 gave a value for 43, and was 0.13 eV off on average (7% of the gap). That missed our marks, but beat predicting no change between like cases. Against 24 measured levels of transition metals placed likewise, HSE06 was 0.18 eV off on average (13% of the gap). That passed our check. Against 9 measured levels in insulators, which are less surely assigned, HSE06 gave a value for 7, and was 0.54 eV off on average (8% of the insulator's calculated gap), mostly too low. That missed our marks, but beat predicting no change between like cases. Against 36 measured valence offsets at insulators, HSE06 was 0.73 eV off on average (36% of their size), mostly too low. That missed our marks, but beat predicting no change between like cases. HSE06's isotropic hyperfine couplings were a median of 22% from 9 measured ones. That missed our marks, but beat predicting no change between like cases."], "members": [{"member": "2 F", "note": "Bare: In HSE06 these atoms have left their sites in the clean stack, by up to 2.3 Å: in charge −1 and −2, O205. The energies and levels of such a charge include that rearrangement.", "HSE06": 9.58, "HISS": 9.89, "r²SCAN": 10.1}, {"member": "2 H", "note": "In HSE06's charge +2 the passivant has left the vacancy's neighbours, and bonds only to O179 and O205. That charge's energies and levels are those of the open vacancy with the passivant beside it. In HSE06's charge +1 the passivant has left the vacancy's neighbours, and bonds only to O179 and O205. That charge's energies and levels are those of the open vacancy with the passivant beside it. Bare: In HSE06 these atoms have left their sites in the clean stack, by up to 2.3 Å: in charge −1 and −2, O205. The energies and levels of such a charge include that rearrangement.", "HSE06": 5.06, "HISS": 5.24, "r²SCAN": 5.28}, {"member": "F", "note": "At mid-gap HSE06 has the charge 0 when bare, and +1 with the passivant. Bare: In HSE06 these atoms have left their sites in the clean stack, by up to 2.3 Å: in charge −1 and −2, O205. The energies and levels of such a charge include that rearrangement.", "HSE06": 4.01, "HISS": 4.24, "r²SCAN": 4.17}, {"member": "H", "note": "Bare: In HSE06 these atoms have left their sites in the clean stack, by up to 2.3 Å: in charge −1 and −2, O205. The energies and levels of such a charge include that rearrangement.", "HSE06": 1.45, "HISS": 1.51, "r²SCAN": 1.61}], "agreement": {"margin": 0.05, "all methods": {"on_each_member's_sign": {"agree": 4, "disagree": 0}, "on_each_pair's_order": {"agree": 6, "disagree": 0}}, "HISS against HSE06": {"on_each_member's_sign": {"agree": 4, "disagree": 0}, "on_each_pair's_order": {"agree": 6, "disagree": 0}, "mean_difference": 0.195, "mean_absolute_difference_as_percent_of_the_mean_size": 3.9, "mean_absolute_difference_in_changes_between_members_as_percent_of_their_mean_size": 3.1}, "r²SCAN against HSE06": {"on_each_member's_sign": {"agree": 4, "disagree": 0}, "on_each_pair's_order": {"agree": 6, "disagree": 0}, "mean_difference": 0.265, "mean_absolute_difference_as_percent_of_the_mean_size": 5.3, "mean_absolute_difference_in_changes_between_members_as_percent_of_their_mean_size": 4.5}}}, {"quantity": "the energy that passivation takes up, in eV, with atoms exchanged with their elements and the Fermi level at mid-gap in Si₀.₇₅Ge₀.₂₅", "methods_and_checks": ["Plane-wave PAW DFT, with waves that fade out about a cutoff of 510 eV and end at 561, the one k-point (¼, ¼, ¼) and 0.01 eV of Gaussian smearing. The meta-GGA r²SCAN and the screened hybrid HSE06 each relaxed all the atoms, at a fixed lattice. The learned potential PET-MAD proposed the forms. Each defect is in its lowest held charge, and a group such as OH is whole unless a note says otherwise. A layer's band edges are calculated apart, in the same functional on a k-mesh, and lined up by the potential at its inner atoms. They are the bulk material's, and lack a thin layer's confinement, though a monolayer's are those of the lone sheet. A crystal's have r²SCAN's shift from spin–orbit coupling, which nothing else has, and a glass's lie in the tails of its bands. Against 10 measured activation energies of H₂'s reaction with dangling bonds and of the H's loss, with zero-point terms, HSE06 was 0.35 eV off on average (16% of their size). That missed our marks, but beat predicting no change between like cases. The others' mean misses were: HISS 0.36 eV (17%), r²SCAN 0.39 eV (18%). At the Si and Ge of a channel, its barriers counted from H₂ in the gas were on average 0.33 eV too low (21%), and its energies to free an H atom 0.48 eV too high (18%). Some of the measured barriers count from H₂ dissolved in the oxide, which could move that first error by 0.1 eV (6%) either way. Those are all in Si, SiGe, SiC or SiO₂, and no other material's, passivant's or step's energy was checked. r²SCAN's anharmonic X–H stretches were on average 2.6% from 12 measured ones, some of them on free surfaces. That failed our check, as it did no better between like cases than predicting no change. Against 10 measured levels of dangling bonds at Si and SiC under SiO₂, HSE06 was 0.58 eV off on average (28% of the gap). That failed our check, as it did no better between like cases than predicting no change. On Si its +1/0 levels were on average 0.31 eV too low (28%), and its 0/−1 levels 0.13 eV too high (12%). On SiC those of a C adatom over a second-layer C, which may not be the measured centre, were 2.01 eV too high (62%). Against 46 measured levels of main-group defects in bulk crystals, placed in the middle of such stacks' channels, HSE06 gave a value for 43, and was 0.13 eV off on average (7% of the gap). That missed our marks, but beat predicting no change between like cases. Against 24 measured levels of transition metals placed likewise, HSE06 was 0.18 eV off on average (13% of the gap). That passed our check. Against 9 measured levels in insulators, which are less surely assigned, HSE06 gave a value for 7, and was 0.54 eV off on average (8% of the insulator's calculated gap), mostly too low. That missed our marks, but beat predicting no change between like cases. Against 36 measured valence offsets at insulators, HSE06 was 0.73 eV off on average (36% of their size), mostly too low. That missed our marks, but beat predicting no change between like cases. HSE06's isotropic hyperfine couplings were a median of 22% from 9 measured ones. That missed our marks, but beat predicting no change between like cases."], "members": [{"member": "2 F", "note": "Bare: In HSE06 these atoms have left their sites in the clean stack, by up to 2.3 Å: in charge −1 and −2, O205. The energies and levels of such a charge include that rearrangement.", "HSE06": -8.02, "HISS": -8.6, "r²SCAN": -8.39}, {"member": "2 H", "note": "In HSE06's charge +2 the passivant has left the vacancy's neighbours, and bonds only to O179 and O205. That charge's energies and levels are those of the open vacancy with the passivant beside it. In HSE06's charge +1 the passivant has left the vacancy's neighbours, and bonds only to O179 and O205. That charge's energies and levels are those of the open vacancy with the passivant beside it. Bare: In HSE06 these atoms have left their sites in the clean stack, by up to 2.3 Å: in charge −1 and −2, O205. The energies and levels of such a charge include that rearrangement.", "HSE06": -0.53, "HISS": -0.72, "r²SCAN": -0.61}, {"member": "F", "note": "At mid-gap HSE06 has the charge 0 when bare, and +1 with the passivant. Bare: In HSE06 these atoms have left their sites in the clean stack, by up to 2.3 Å: in charge −1 and −2, O205. The energies and levels of such a charge include that rearrangement.", "HSE06": -3.23, "HISS": -3.6, "r²SCAN": -3.32}, {"member": "H", "note": "Bare: In HSE06 these atoms have left their sites in the clean stack, by up to 2.3 Å: in charge −1 and −2, O205. The energies and levels of such a charge include that rearrangement.", "HSE06": 0.81, "HISS": 0.75, "r²SCAN": 0.72}], "agreement": {"margin": 0.05, "all methods": {"on_each_member's_sign": {"agree": 4, "disagree": 0}, "on_each_pair's_order": {"agree": 6, "disagree": 0}}, "HISS against HSE06": {"on_each_member's_sign": {"agree": 4, "disagree": 0}, "on_each_pair's_order": {"agree": 6, "disagree": 0}, "mean_difference": -0.3, "mean_absolute_difference_as_percent_of_the_mean_size": 9.5, "mean_absolute_difference_in_changes_between_members_as_percent_of_their_mean_size": 6.0}, "r²SCAN against HSE06": {"on_each_member's_sign": {"agree": 4, "disagree": 0}, "on_each_pair's_order": {"agree": 6, "disagree": 0}, "mean_difference": -0.158, "mean_absolute_difference_as_percent_of_the_mean_size": 5.0, "mean_absolute_difference_in_changes_between_members_as_percent_of_their_mean_size": 3.0}}}, {"quantity": "the level +1/0 with the passivant, in eV over the valence edge of Si₀.₇₅Ge₀.₂₅", "methods_and_checks": ["Plane-wave PAW DFT, with waves that fade out about a cutoff of 510 eV and end at 561, the one k-point (¼, ¼, ¼) and 0.01 eV of Gaussian smearing. The meta-GGA r²SCAN and the screened hybrid HSE06 each relaxed all the atoms, at a fixed lattice. The learned potential PET-MAD proposed the forms. Each defect is in its lowest held charge, and a group such as OH is whole unless a note says otherwise. A layer's band edges are calculated apart, in the same functional on a k-mesh, and lined up by the potential at its inner atoms. They are the bulk material's, and lack a thin layer's confinement, though a monolayer's are those of the lone sheet. A crystal's have r²SCAN's shift from spin–orbit coupling, which nothing else has, and a glass's lie in the tails of its bands. Against 10 measured activation energies of H₂'s reaction with dangling bonds and of the H's loss, with zero-point terms, HSE06 was 0.35 eV off on average (16% of their size). That missed our marks, but beat predicting no change between like cases. The others' mean misses were: HISS 0.36 eV (17%), r²SCAN 0.39 eV (18%). At the Si and Ge of a channel, its barriers counted from H₂ in the gas were on average 0.33 eV too low (21%), and its energies to free an H atom 0.48 eV too high (18%). Some of the measured barriers count from H₂ dissolved in the oxide, which could move that first error by 0.1 eV (6%) either way. Those are all in Si, SiGe, SiC or SiO₂, and no other material's, passivant's or step's energy was checked. r²SCAN's anharmonic X–H stretches were on average 2.6% from 12 measured ones, some of them on free surfaces. That failed our check, as it did no better between like cases than predicting no change. Against 10 measured levels of dangling bonds at Si and SiC under SiO₂, HSE06 was 0.58 eV off on average (28% of the gap). That failed our check, as it did no better between like cases than predicting no change. On Si its +1/0 levels were on average 0.31 eV too low (28%), and its 0/−1 levels 0.13 eV too high (12%). On SiC those of a C adatom over a second-layer C, which may not be the measured centre, were 2.01 eV too high (62%). Against 46 measured levels of main-group defects in bulk crystals, placed in the middle of such stacks' channels, HSE06 gave a value for 43, and was 0.13 eV off on average (7% of the gap). That missed our marks, but beat predicting no change between like cases. Against 24 measured levels of transition metals placed likewise, HSE06 was 0.18 eV off on average (13% of the gap). That passed our check. Against 9 measured levels in insulators, which are less surely assigned, HSE06 gave a value for 7, and was 0.54 eV off on average (8% of the insulator's calculated gap), mostly too low. That missed our marks, but beat predicting no change between like cases. Against 36 measured valence offsets at insulators, HSE06 was 0.73 eV off on average (36% of their size), mostly too low. That missed our marks, but beat predicting no change between like cases. HSE06's isotropic hyperfine couplings were a median of 22% from 9 measured ones. That missed our marks, but beat predicting no change between like cases."], "members": [{"member": "2 H", "note": "In HSE06 these two charges are never the lowest together. In HSE06's charge +2 the passivant has left the vacancy's neighbours, and bonds only to O179 and O205. That charge's energies and levels are those of the open vacancy with the passivant beside it. In HSE06's charge +1 the passivant has left the vacancy's neighbours, and bonds only to O179 and O205. That charge's energies and levels are those of the open vacancy with the passivant beside it. Bare: In HSE06 these atoms have left their sites in the clean stack, by up to 2.3 Å: in charge −1 and −2, O205. The energies and levels of such a charge include that rearrangement.", "HSE06": -2.87, "HISS": -3.1, "TASK": -4.07, "r²SCAN": -3.26}, {"member": "F", "note": "In HSE06 these two charges are never the lowest together. Bare: In HSE06 these atoms have left their sites in the clean stack, by up to 2.3 Å: in charge −1 and −2, O205. The energies and levels of such a charge include that rearrangement.", "HSE06": 0.68, "HISS": 0.9, "TASK": 0.41, "r²SCAN": 0.37}, {"member": "H", "note": "Bare: In HSE06 these atoms have left their sites in the clean stack, by up to 2.3 Å: in charge −1 and −2, O205. The energies and levels of such a charge include that rearrangement.", "HSE06": 0.41, "HISS": 0.56, "TASK": 0.18, "r²SCAN": 0.13}], "agreement": {"margin": 0.05, "HISS against HSE06": {"on_each_member's_sign": {"agree": 3, "disagree": 0}, "on_each_pair's_order": {"agree": 3, "disagree": 0}, "mean_difference": 0.0467, "mean_absolute_difference_as_percent_of_the_mean_size": 15.2, "mean_absolute_difference_in_changes_between_members_as_percent_of_their_mean_size": 12.7}, "TASK against HSE06": {"on_each_member's_sign": {"agree": 3, "disagree": 0}, "on_each_pair's_order": {"agree": 3, "disagree": 0}, "mean_difference": -0.567, "mean_absolute_difference_as_percent_of_the_mean_size": 42.9, "mean_absolute_difference_in_changes_between_members_as_percent_of_their_mean_size": 27.3}, "r²SCAN against HSE06": {"on_each_member's_sign": {"agree": 3, "disagree": 0}, "on_each_pair's_order": {"agree": 3, "disagree": 0}, "mean_difference": -0.327, "mean_absolute_difference_as_percent_of_the_mean_size": 24.7, "mean_absolute_difference_in_changes_between_members_as_percent_of_their_mean_size": 3.1}}}, {"quantity": "the level 0/−1 with the passivant, in eV over the valence edge of Si₀.₇₅Ge₀.₂₅", "methods_and_checks": ["Plane-wave PAW DFT, with waves that fade out about a cutoff of 510 eV and end at 561, the one k-point (¼, ¼, ¼) and 0.01 eV of Gaussian smearing. The meta-GGA r²SCAN and the screened hybrid HSE06 each relaxed all the atoms, at a fixed lattice. The learned potential PET-MAD proposed the forms. Each defect is in its lowest held charge, and a group such as OH is whole unless a note says otherwise. A layer's band edges are calculated apart, in the same functional on a k-mesh, and lined up by the potential at its inner atoms. They are the bulk material's, and lack a thin layer's confinement, though a monolayer's are those of the lone sheet. A crystal's have r²SCAN's shift from spin–orbit coupling, which nothing else has, and a glass's lie in the tails of its bands. Against 10 measured activation energies of H₂'s reaction with dangling bonds and of the H's loss, with zero-point terms, HSE06 was 0.35 eV off on average (16% of their size). That missed our marks, but beat predicting no change between like cases. The others' mean misses were: HISS 0.36 eV (17%), r²SCAN 0.39 eV (18%). At the Si and Ge of a channel, its barriers counted from H₂ in the gas were on average 0.33 eV too low (21%), and its energies to free an H atom 0.48 eV too high (18%). Some of the measured barriers count from H₂ dissolved in the oxide, which could move that first error by 0.1 eV (6%) either way. Those are all in Si, SiGe, SiC or SiO₂, and no other material's, passivant's or step's energy was checked. r²SCAN's anharmonic X–H stretches were on average 2.6% from 12 measured ones, some of them on free surfaces. That failed our check, as it did no better between like cases than predicting no change. Against 10 measured levels of dangling bonds at Si and SiC under SiO₂, HSE06 was 0.58 eV off on average (28% of the gap). That failed our check, as it did no better between like cases than predicting no change. On Si its +1/0 levels were on average 0.31 eV too low (28%), and its 0/−1 levels 0.13 eV too high (12%). On SiC those of a C adatom over a second-layer C, which may not be the measured centre, were 2.01 eV too high (62%). Against 46 measured levels of main-group defects in bulk crystals, placed in the middle of such stacks' channels, HSE06 gave a value for 43, and was 0.13 eV off on average (7% of the gap). That missed our marks, but beat predicting no change between like cases. Against 24 measured levels of transition metals placed likewise, HSE06 was 0.18 eV off on average (13% of the gap). That passed our check. Against 9 measured levels in insulators, which are less surely assigned, HSE06 gave a value for 7, and was 0.54 eV off on average (8% of the insulator's calculated gap), mostly too low. That missed our marks, but beat predicting no change between like cases. Against 36 measured valence offsets at insulators, HSE06 was 0.73 eV off on average (36% of their size), mostly too low. That missed our marks, but beat predicting no change between like cases. HSE06's isotropic hyperfine couplings were a median of 22% from 9 measured ones. That missed our marks, but beat predicting no change between like cases."], "members": [{"member": "2 H", "note": "In HSE06 these two charges are never the lowest together. In HSE06's charge +2 the passivant has left the vacancy's neighbours, and bonds only to O179 and O205. That charge's energies and levels are those of the open vacancy with the passivant beside it. In HSE06's charge +1 the passivant has left the vacancy's neighbours, and bonds only to O179 and O205. That charge's energies and levels are those of the open vacancy with the passivant beside it. Bare: In HSE06 these atoms have left their sites in the clean stack, by up to 2.3 Å: in charge −1 and −2, O205. The energies and levels of such a charge include that rearrangement.", "HSE06": 3.67, "HISS": 4.15, "TASK": 3.67, "r²SCAN": 3.31}, {"member": "F", "note": "In HSE06 these two charges are never the lowest together. Bare: In HSE06 these atoms have left their sites in the clean stack, by up to 2.3 Å: in charge −1 and −2, O205. The energies and levels of such a charge include that rearrangement.", "HSE06": 0.62, "HISS": 1.01, "TASK": 0.28, "r²SCAN": 0.4}, {"member": "H", "note": "Bare: In HSE06 these atoms have left their sites in the clean stack, by up to 2.3 Å: in charge −1 and −2, O205. The energies and levels of such a charge include that rearrangement.", "HSE06": 0.79, "HISS": 1.14, "TASK": 0.53, "r²SCAN": 0.55}], "agreement": {"margin": 0.05, "HISS against HSE06": {"on_each_member's_sign": {"agree": 3, "disagree": 0}, "on_each_pair's_order": {"agree": 3, "disagree": 0}, "mean_difference": 0.407, "mean_absolute_difference_as_percent_of_the_mean_size": 24.0, "mean_absolute_difference_in_changes_between_members_as_percent_of_their_mean_size": 4.3}, "TASK against HSE06": {"on_each_member's_sign": {"agree": 3, "disagree": 0}, "on_each_pair's_order": {"agree": 3, "disagree": 0}, "mean_difference": -0.2, "mean_absolute_difference_as_percent_of_the_mean_size": 11.8, "mean_absolute_difference_in_changes_between_members_as_percent_of_their_mean_size": 11.1}, "r²SCAN against HSE06": {"on_each_member's_sign": {"agree": 3, "disagree": 0}, "on_each_pair's_order": {"agree": 3, "disagree": 0}, "mean_difference": -0.273, "mean_absolute_difference_as_percent_of_the_mean_size": 16.1, "mean_absolute_difference_in_changes_between_members_as_percent_of_their_mean_size": 4.6}}}]}